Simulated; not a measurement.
{"fragment": "SiHCl2", "formula": "SiHCl2", "covered_by": "F*, 12 in the cell, or 12.3 a nm²", "face": "CsCl-type RuSi(110)", "about": "Part of a network of reactions for the thermal atomic layer deposition of RuSi on itself. The slab was cut from the crystal at rev-vdW-DF2's lattice (a = 2.931 Å), and is 6.3 Å thick, with its lowest 50% of atoms held and Ru and Si outermost. In rev-vdW-DF2 it had the lowest surface energy of 8 endings of 5 low-index faces that aren't polar, each in its smallest cell, at chemical potentials midway between those of the film's equilibria with its two neighbouring solids. In rev-vdW-DF2's tests of this slab with Cl, CO and an adatom, a finer k-mesh than the energies' moved an energy of adsorption by up to 0.03 eV (1.5%), a wider cell (where the site was the same) by 0.02 eV (1.1%), and more held layers by 0.04 eV (2.2%), where the percentages are of those energies' mean size. The film is taken to be this form of the crystal, though it may grow in another, or be amorphous.", "method": "Plane-wave PAW DFT in our DFT code. rev-vdW-DF2 made the structures and vibrations, from starts that learned potentials proposed, and r²SCAN+rVV10, optB88-vdW and RPBE are single points on those structures. optB88-vdW is close kin to rev-vdW-DF2, so their agreement shows little. RPBE has no dispersion, so it binds large fragments too weakly, to the slab and to each other. A star marks what is adsorbed. Energies are electronic, with no zero-point energy unless they say so. PET-MAD ran with D3 dispersion. The slab is Ru32Si32, with its lowest 32 atoms held, in a cell of 0.97 nm² by 22.5 Å, with a dipole correction. Its k-mesh is 2×2 shifted for structures and 3×3 for energies, which are extrapolated from a Gaussian smearing of 0.2 eV. Each energy had a search for lower electronic states. rev-vdW-DF2's also tested for a magnet, and the other methods have spin only where it found one. In a bond or a structure the slab's atoms are marked (s) and the layer's (l), and z is from the slab's highest atom under the layer alone. Atoms count as bonded within 1.22 times the sum of their covalent radii plus 0.1 Å, and hollows of different stacking aren't told apart. Wavenumbers are with the slab held still, so by the reduced mass the stretch of a bond to one of its atoms is too low, by up to about half where that atom is much the lighter. The layer is held still too, so the stretch of a heavy atom's bond to one of its light atoms can be several times too low. The layer's copies are spectators, and whatever the equation names is added to them. Every structure has that same count, which stay whole on the slab but are arranged anew, and its energy is taken against the layer alone, as its own search arranged it, which needn't be the lowest way. What is added can squeeze the spectators into the rest of a small cell, which can cost more than on a wide face at this coverage. Only a metal atom that is added, bare or in a complex, may bond to spectators, and not if one of its ligands is their like. Any other bond to one counts as another species, and so as another step. Whether such a layer would form, or last at a process's temperature, isn't tested here.", "the_layer_alone_in_rev-vdW-DF2": {"copies_by_their_bonds": {"F to 1 Si": 10, "F to 1 Ru and 1 Si": 2}, "it_rebuilds_the_face": "It moves atoms of the slab by up to about 1.7 Å."}, "known_errors": ["Against 9 binding energies of H, O and small molecules on Ru, Rh and Ir, derived from measurements, the mean absolute error was 0.33 eV (29% of the mean size) in rev-vdW-DF2, 0.49 (43%) in r²SCAN+rVV10, 0.33 (29%) in optB88-vdW and 0.29 (25%) in RPBE. In rev-vdW-DF2, all of them were too strong. RPBE's error is mostly that of NH₃ and two alkanes, which it binds too weakly or not at all. In rev-vdW-DF2, 7 differences between them of over 0.2 eV (0.61 on average) were 25% off, and 100% had the right sign. So rev-vdW-DF2 missed our pass mark (0.2 eV and 25%, with differences under 50% off and 85% right in sign). Trends between faces are barely tested. No measured case had a halogen, a precursor or a large ligand, or was on Mo or a compound.", "That check is of clean faces. Among spectators only two values were checked, water's binding among O on Ru and CO's barrier to burning among O on Rh (with 0.44 of a layer, against the measured 0.5), and the mean absolute error was 0.18 eV (20% of the mean size) in rev-vdW-DF2, 0.33 (37%) in r²SCAN+rVV10, 0.18 (21%) in optB88-vdW and 0.27 (30%) in RPBE. These are too few for a pass.", "A lower arrangement may exist. A fragment that is no step's reactant has seldom had such a start.", "Of 161 random states and tops on covered faces, a search twice as long from another seed found one lower by over 0.1 eV for 29 (18%), by 1.12 eV at most, and only a higher one for 25. It found one for 1 of the 2 that had none.", "In 14 random cases with no spin in the narrower cells, VASP's r²SCAN+rVV10 gave the saddles' heights over their two ends within 0.008 eV of this program's on average (1.0% of their mean size), and 0.04 eV at worst."], "search": "The learned potential PET-MAD relaxed 128 starts, and then 96 changes to the lowest. Some were set aside, as a spectator rose out of contact with the slab (31 starts); it bonded to a spectator (23 starts); one of the slab's atoms left its site (9 starts); it broke up (2 starts). Another learned potential relaxed the lowest again. DFT relaxed 5 of the proposed structures.", "reaction": "2 HCl(g) + SiH4(g) → SiHCl2* + 2.5 H2(g)", "its_energy_eV": {"covered": {"r²SCAN+rVV10": -2.31, "optB88-vdW": -1.82, "RPBE": -0.25, "signs": "agree"}, "clean": {"rev-vdW-DF2": -3.1, "r²SCAN+rVV10": -3.28, "optB88-vdW": -3.05, "RPBE": -2.16}}, "rise_from_the_clean_face_eV": {"r²SCAN+rVV10": 0.97, "optB88-vdW": 1.23, "RPBE": 1.91, "signs": "agree"}, "in_rev-vdW-DF2": {"bonded": "Si to 2 Ru and 1 Si; H to 1 Ru", "bonded_on_the_clean_face": "Si to 2 Ru; H to 1 Ru", "bonds_to_the_slab_Å": {"Si2–Ru(s)": [2.44, 2.46], "Si2–Si(s)": [2.84], "H3–Ru(s)": [1.67]}, "own_bonds_Å": {"Cl1–Si2": 2.04, "Si2–H3": 1.78, "Si2–Cl4": 2.12}, "bader_charge_e": 0.29, "bader_charges_e": {"Cl1": -0.65, "Si2": 1.86, "H3": -0.28, "Cl4": -0.65}, "work_function_eV": {"the_layer_alone": 7.11, "with_it": 6.61}, "wavenumbers_cm-1": "72 110 150 156 163 238 274 443 450 568 956 1796", "to_the_nearest_spectators_Å": ["H3–F(l) 2.57", "H3–F(l) 2.65", "Cl4–F(l) 2.86"], "structure_Å": "Cl1 0.00 0.00 2.49; Si2 0.99 -0.25 0.73; H3 -0.36 -1.31 0.26; Cl4 2.57 -1.52 1.37; Si(s) 2.54 -0.93 -1.55; Ru(s) 1.60 1.39 -0.97; Ru(s) -0.11 -0.97 -1.35; F(l) -2.83 -0.80 0.70; F(l) -1.92 -3.45 0.49; F(l) 0.79 -3.64 0.65"}, "doubts": ["Some of these results are doubtful; see the notes after them."], "notes_on_the_results": {"doubts": ["SiHCl2*, with the layer, moves an atom of the slab by about 2.11 Å, so it doesn't simply lie on the face as that was cut.", "In rev-vdW-DF2 2 of 5 starts of SiHCl2* didn't stay as they were. The lowest of those moved an atom of the surface by 2.3 Å, 0.19 eV below the given state, which may be short-lived."]}, "run_times": ["a search for a fragment's layers with the learned potential PET-MAD (84 atoms): 1,757 s on 16 vCPUs (AMD EPYC).", "anneals by molecular dynamics, and relaxations with a learned potential, and not DFT (76 atoms): 115 s on one shared H100.", "relaxations with a learned potential, and not DFT, 2 runs (76 to 80 atoms): 2 to 3 s each on one shared H100.", "rev-vdW-DF2 relaxation of a slab in our DFT code, 10 runs (76 to 80 atoms): 64 to 325 s each on 16 vCPUs (AMD EPYC, Intel Xeon).", "rev-vdW-DF2 single point on a slab in our DFT code, with a search for lower electronic states, 6 runs (76 to 80 atoms): 27 to 317 s each on 16 vCPUs (AMD EPYC, Intel Xeon).", "a search for a fragment's poses with the learned potential PET-MAD (68 atoms): 302 s on 16 vCPUs (AMD EPYC).", "a search for a fragment's poses among spectators with the learned potential PET-MAD (80 atoms): 742 s on 16 vCPUs (Intel Xeon).", "r²SCAN+rVV10 single point on a slab in our DFT code, with a search for lower electronic states, 3 runs (76 to 80 atoms): 138 to 281 s each on 16 vCPUs (AMD EPYC, Intel Xeon).", "optB88-vdW single point on a slab in our DFT code, with a search for lower electronic states, 3 runs (76 to 80 atoms): 28 to 79 s each on 16 vCPUs (AMD EPYC, Intel Xeon).", "RPBE single point on a slab in our DFT code, with a search for lower electronic states, 3 runs (76 to 80 atoms): 32 to 42 s each on 16 vCPUs (AMD EPYC, Intel Xeon).", "rev-vdW-DF2 force constants of an adsorbate by finite differences in our DFT code (80 atoms): 438 s on 16 vCPUs (Intel Xeon)."]}